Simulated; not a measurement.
{"formula": "CrCoIr2", "space_group": "Amm2", "property": "electric field gradients and quadrupole couplings", "method": {"name": "r²SCAN", "program": "dft", "known_error": "These runs use the DFT code's usual PAW data, as the ground state did."}, "notes": ["The gradients are for atoms at rest. Vzz is the tensor's principal value of largest size. A coupling is the size of eQVzz/h, for the isotope's tabulated quadrupole moment Q (Stone, IAEA, INDC(NDS)-0833, 2021). A site's number counts its element's sites in the structure's order.", "Spin–orbit coupling is left out, which can move the gradients at and beside Ir. In our tests it moved some heavy elements' by next to nothing, and Bi's in Bi₂Se₃ by over half.", "The gradients are those of the magnetic state, whose order, uneven filling of the orbitals or slight distortion can give a site a gradient or an asymmetry that the structure's symmetry forbids. Where it makes a site's atoms differ, the largest is given. An NQR line leaves out the hyperfine field of that order, which would split it.", "The remaining notes are on the crystal's structure and ground state.", "r²SCAN puts the magnetic metals Cr, Fe and Co too low in energy beside many of their compounds, so one that has been made can seem unstable, most of all where that element is among its competing phases.", "r²SCAN can give a metal moments that are too large, or that the real one lacks, and can choose the wrong order."], "caution": "Some of these results are doubtful; see the notes after them.", "structure": {"cell": {"a": 4.236, "b": 5.344, "c": 9.286}, "sites": [["Cr", "2a", 0, 0, 0], ["Cr", "2b", 0.5, 0, 0.3337], ["Co", "4d", 0, 0.2511, 0.2495], ["Ir", "2a", 0, 0, 0.4968], ["Ir", "2b", 0.5, 0, 0.8354], ["Ir", "4e", 0.5, 0.2478, 0.0889]], "relaxed_in": "r²SCAN", "starting_structure": "a calculated one from the Open Quantum Materials Database"}, "values": {"sites": {"Cr1": {"Vzz_1e21_V_per_m2": -2.04, "asymmetry": 0.47, "isotope": "53Cr", "quadrupole_coupling_size_MHz": 7.41, "highest_NQR_line_MHz": 3.84}, "Cr2": {"Vzz_1e21_V_per_m2": -0.65, "asymmetry": 0.48, "isotope": "53Cr", "quadrupole_coupling_size_MHz": 2.35, "highest_NQR_line_MHz": 1.22}, "Co": {"Vzz_1e21_V_per_m2": 1.5, "asymmetry": 0.32, "isotope": "59Co", "quadrupole_coupling_size_MHz": 15.3, "highest_NQR_line_MHz": 3.23}, "Ir1": {"Vzz_1e21_V_per_m2": -10.8, "asymmetry": 0.02, "Vzz_axis": "along a", "isotope": "191Ir", "quadrupole_coupling_size_MHz": 214, "highest_NQR_line_MHz": 107}, "Ir2": {"Vzz_1e21_V_per_m2": -12.2, "asymmetry": 0.1, "Vzz_axis": "along c", "isotope": "191Ir", "quadrupole_coupling_size_MHz": 240, "highest_NQR_line_MHz": 120}, "Ir3": {"Vzz_1e21_V_per_m2": -5.83, "asymmetry": 0.44, "Vzz_axis": "at 73° to its shortest bond (to Co)", "isotope": "191Ir", "quadrupole_coupling_size_MHz": 115, "highest_NQR_line_MHz": 59.3}}}, "ground_state": {"method": "r²SCAN", "program": "dft", "energy_above_hull_meV_per_atom": 63, "magnetic_order": "ferrimagnetic"}, "notes_on_the_results": {"notes": ["By Löwdin's projections in the DFT code, Ir1's d orbitals hold 7.95 electrons, and dxy + dx²−y² − (dxz + dyz)/2 − dz² is +0.10, with z along the axis of Vzz; Ir2's d orbitals hold 7.98 electrons, and dxy + dx²−y² − (dxz + dyz)/2 − dz² is +0.08, with z along the axis of Vzz; Ir3's d orbitals hold 7.91 electrons, and dxy + dx²−y² − (dxz + dyz)/2 − dz² is +0.04, with z along the axis of Vzz. These counts move charge from anions to cations, so they compare only between sites with like neighbours, and to about 0.03 electron. A positive imbalance makes Vzz more positive, but uneven p orbitals, which aren't counted, often outweigh it.", "The gradient at Ir1, Ir2 and Ir3 is less sure than the known error says.", "At Cr1, Cr2 and Co, a coarser mesh of k-points may change the gradient by up to a quarter, or by 0.04 × 10²¹ V/m² where it is small.", "The remaining notes are on the crystal's structure and ground state.", "Another structure of this formula, one from OQMD in space group Pmmn, lies 12 meV per atom below the crystal."]}, "run_times": {"this_property": ["r²SCAN single point with electric field gradients (8 atoms, 3,780 k-points, spin-polarised): 2.3 min on 16 vCPUs (Intel Xeon).", "r²SCAN single point with electric field gradients on a coarser k-mesh as a check (8 atoms, 1,728 k-points, spin-polarised): 57 s on 16 vCPUs (Intel Xeon).", "r²SCAN single point (8 atoms, 864 k-points, spin-polarised): 2.6 min on 16 vCPUs (Intel Xeon).", "Together these used 94 vCPU-minutes."]}}